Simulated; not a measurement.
{"formula": "Sc2Mg2PtCuZn2", "space_group": "P-4m2", "property": "orbital make-up of the electronic states", "method": {"name": "r²SCAN, with Löwdin's projections of the states", "program": "our DFT code", "known_error": "In our tests on 61 crystals, our DFT code and VASP agreed within 0.05 eV on a centre and 1 point on a share nine times in ten, but another choice of orbitals often changes a share by 10 to 60% of itself, and typically moves a centre by 0.1 eV, or by 0.3 for an early metal's d and 0.7 for a metal's p."}, "notes": ["Our DFT code projects the states on free atoms' orbitals, made orthogonal by Löwdin's method, and our own script averages over energy, so counts and shares are approximate.", "A shell's centre is the mean energy of the middle 80% of its filled states, over all its element's atoms, and its marks are the means around their 10% and 90% points. Its count includes its share of the bonds, so a formally empty shell has one too.", "In our tests against measurement (in arXiv:1505.05245 and arXiv:2007.11150), r²SCAN put the d states of Zn and Cd 1.6 to 3.2 eV too high.", "Energies are from the Fermi level, and states are counted down to −12 eV, or −17 for Sc 3d and Zn 3d. A shell may have gaps between its marks, so its centre is a mean and needn't be a level. Weight in a distant band can pull a mark far out, and the centre too.", "Densities of states are of both spins, and are converged to about 5%, except beside narrow peaks and in dips. Those at the Fermi level are averaged over about 0.1 eV, so beside a steep edge they take in its tail.", "The rest of the states lies in shells that aren't named, such as most elements' outer s, or in no orbital, as between the atoms. Most metals' empty p shells aren't projected on, so their neighbours' counts and shares take in part of that weight.", "The d shell of Sc is wide enough to take in part of the neighbours' states, so its weight in the filled states and at the Fermi level can be too high.", "These states are calculated without spin–orbit coupling, which would split Pt 5d."], "values": {"filled_shells": {"Sc 3d": {"electrons_per_atom": 2.3, "centre_eV": -1.88, "lower_mark_eV": -4.7, "upper_mark_eV": -0.2}, "Pt 5d": {"electrons_per_atom": 9.2, "centre_eV": -3.49, "lower_mark_eV": -4.4, "upper_mark_eV": -2.4}, "Cu 3d": {"electrons_per_atom": 9.8, "centre_eV": -3.07, "lower_mark_eV": -3.4, "upper_mark_eV": -2.6}, "Zn 3d": {"electrons_per_atom": 10.0, "centre_eV": -7.46, "lower_mark_eV": -7.5, "upper_mark_eV": -7.4}}, "states_at_the_fermi_level_per_eV_per_atom": 0.53, "mean_states_per_eV_per_atom_in_ranges_from_the_fermi_level": {"−1.5 to 0 eV": 0.49, "−0.3 to 0 eV": 0.52, "0 to 0.3 eV": 0.46, "0 to 1.5 eV": 0.36}, "shares_at_the_fermi_level_percent": {"Sc 3d": 54, "Pt 5d": 5, "Cu 3d": 3, "Zn 3d": 1, "the rest": 38}, "states_at_the_fermi_level_per_eV_per_atom_of_its_element": {"Sc 3d": 1.13, "Pt 5d": 0.21, "Cu 3d": 0.11, "Zn 3d": 0.012}}, "structure": {"cell": {"a": 4.564, "c": 6.473}, "sites": [["Sc", "2g", 0, 0.5, 0.2488], ["Mg", "2g", 0, 0.5, 0.7478], ["Pt", "1a", 0, 0, 0], ["Cu", "1c", 0.5, 0.5, 0.5], ["Zn", "1b", 0.5, 0.5, 0], ["Zn", "1d", 0, 0, 0.5]], "relaxed_in": "r²SCAN", "starting_structure": "a calculated one from the Open Quantum Materials Database"}, "ground_state": {"method": "r²SCAN", "program": "our DFT code", "energy_above_hull_meV_per_atom": 35, "magnetic_order": "none"}, "notes_on_the_results": {"notes": ["Within 1.5 eV of the Fermi level the density of states, per eV and atom and averaged over about 0.1 eV, is highest (0.60) at −0.55 eV. It stays above half of that from −1.93 to +0.58 eV, which reaches beyond those 1.5 eV. Within 1.5 eV of the Fermi level it is lowest (0.27) at +0.65 eV."]}, "run_times": {"this_property": ["Our DFT code, r²SCAN single point with density of states (8 atoms, 384 k-points, 2,250-point k-mesh for the density of states): 23 s on 16 vCPUs (AMD EPYC)."]}}